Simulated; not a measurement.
{"film": "amorphous SiO₂", "guest": "Ge", "method": "Plane-wave PAW DFT in our DFT code, at Γ, in fixed periodic cells with one added atom of the guest. Many starts were proposed by a learned potential, and r²SCAN found every structure here, with a cutoff of 330 eV, coarse grids and a held total spin. Energies are single points at those structures, with a free spin and the program's search for lower electronic states, in r²SCAN, r²SCAN+rVV10 and PBEsol at 570 eV, and in HSE06 and DD-PBE0 at 510 eV. (The cutoffs are smooth, and the program's warnings quote their upper ends, 10% higher.) Another method may prefer another site, spin or path than r²SCAN's. DD-PBE0 is PBE0 with 1/ε∞ of exact exchange, here 0.47. A full shell with a wide gap was tested for a magnetic state only in r²SCAN. There is no spin–orbit coupling, and no thermal or zero-point term. A cell's highest filled and lowest empty Kohn–Sham levels are given where they lie at the guest, shifted for its images, which can put them outside the gap.", "cells": "The film is modelled by 6 periodic cells, with no surface, which were chosen from 12 for a low energy, a wide gap and few dangling bonds. First the learned potential PET-MAD-S 1.6 quenched them from the melt at a median rate of about 80 K/ps, with springs to keep hot anions from pairing. r²SCAN, in an earlier build of our DFT code, then aged each by keeping whichever of over 100 local disturbances lowered it, and r²SCAN+rVV10 relaxed it to zero stress. This record uses 4 of them.", "check_against_measurements": "We found no measured energy of solution or charge level to check these against. Ten ions' bonds in silica, two silicate glasses and As₂Se₃ were a mean of 3.7% from those in X-ray absorption, and mostly too long, which missed our mark of 3%. The measured ions have compensating charges nearby, which these lack, and six are in a glass of another composition.", "known_errors": "Cells scatter by a median 0.14 eV, and in 10 trials another seed's first search moved the stablest energy by a mean of 0.15 eV (each about 6% of a typical one), and at worst by 0.65 eV. In cells four times as large, 9 energies at charge +1 moved by a mean of 0.02 eV (about 1%), 16 at +2 by 0.10 eV (2%), and 10 at higher charges by 0.25 eV (5%), and at worst by 0.53 eV. About a tenth of charged sites have a potential that is centred away from the guest, and can be further off. VASP's r²SCAN, at the same structures, differed from 21 energies of solution by a mean of 0.04 eV (1.5%). A search twice as hard found a site over 0.1 eV lower for 16 of 81 charges, and ended that much higher for 3. Real films have rarer and deeper sites, and other defects, than a few small cells do, and their density may differ.", "film_alone": {"atoms_in_a_cell": {"O": 72, "Si": 36}, "density_g_per_cm3": 2.24, "r²SCAN_permittivity_at_Γ_as_a_median_of_three_cells": {"static": 3.82, "optical": 2.14}, "gap_at_Γ_eV": {"r²SCAN": 6.39, "r²SCAN+rVV10": 6.27, "PBEsol": 5.66, "HSE06": 7.5, "DD-PBE0": 10.58}}, "definitions": "An energy of solution is that of moving one atom from its own crystal (diamond-type Ge, relaxed in each semilocal method on a dense mesh), or from the vacuum, to the lowest site found in a cell. Any electrons go to or from the middle of that method's gap. A real contact sets another Fermi level, and each eV higher adds the charge × 1 eV, so a negative energy needn't mean that the metal dissolves. A charge is the whole cell's, and needn't be the guest's oxidation state. Its images are corrected by Kumagai and Oba's scheme. Charges from 0 to +3 were tried. A learned potential relaxed over 100 starts in a cell, in its voids and its bonds, and at each charge r²SCAN relaxed the lowest few and some others. In cell 4 r²SCAN also started from low sites found there for Sr. The guest replaces no atom, so a slow reaction with the film could end lower. A charge has values only if r²SCAN leaves no loose electron, hole or spin in the film in at least half of the cells, though the film's own bonds may take up or give a pair of electrons. A level under 0 or over the gap lies in a band. Two of the film's atoms count as bonded up to 0.33 Å over their covalent radii's sum, unless both are Si, Ge, B or P and they share two or more N, O or C neighbours. A bond is listed as broken or made only if their distance also changes by over 0.5 Å, and a metal's contacts with metals, Si or Ge aren't listed.", "stablest_charge_at_mid-gap": {"r²SCAN": "0", "r²SCAN+rVV10": "0", "PBEsol": "0", "HSE06": "+1", "DD-PBE0": "+1"}, "its_mean_energy_of_solution_eV": {"from_its_crystal": {"r²SCAN": 2.66, "r²SCAN+rVV10": 2.56, "PBEsol": 2.56}, "from_the_free_atom": {"r²SCAN": -1.22, "r²SCAN+rVV10": -1.5, "PBEsol": -1.59, "HSE06": -1.04, "DD-PBE0": -1.33}}, "references'_moments_μB": {"the_free_atom": 2.0}, "mean_charge_levels_over_the_valence_edge_eV": {"r²SCAN": {"+3/+2": -1.4, "+2/+1": 2.24, "+1/0": 2.93}, "r²SCAN+rVV10": {"+3/+2": -1.39, "+2/+1": 2.22, "+1/0": 2.95}, "PBEsol": {"+3/+2": -1.54, "+2/+1": 2.14, "+1/0": 2.52}, "HSE06": {"+3/+2": -0.8, "+2/+1": 3.15, "+1/0": 3.78}, "DD-PBE0": {"+3/+2": 0.78, "+2/+1": 4.89, "+1/0": 5.73}}, "methods_agree_on": {"the_stablest_charge": false, "the_sign_from_its_crystal": true, "the_sign_from_the_free_atom": true}, "by_charge": {"0": {"mean_from_its_crystal_eV": {"r²SCAN": 2.66, "r²SCAN+rVV10": 2.56, "PBEsol": 2.56}, "mean_from_the_free_atom_eV": {"r²SCAN": -1.22, "r²SCAN+rVV10": -1.5, "PBEsol": -1.59, "HSE06": -1.01, "DD-PBE0": -0.89}, "r²SCAN_lowest_sites": {"cell 1": {"from_its_crystal_eV": 2.86, "the_same_in_VASP_6.6.1_eV": 2.87, "film's_bonds_changed": {"broken": {"Si–O": 1}}, "neighbours_Å": "O 1.80, Si 2.48", "guest's_Bader_charge_e": 0.88, "cell's_moment_μB": 0, "highest_filled_level": {"over_the_film's_valence_edge_eV": 2.49, "share_on_the_guest": 0.41}, "lowest_empty_level": {"over_the_film's_valence_edge_eV": 4.78, "share_on_the_guest": 0.64}, "atoms_within_3.6_Å_of_the_guest_xyz": "O 0.97 1.51 0.04; Si -1.00 -0.08 2.27; O 0.38 -0.81 2.82; Si 0.79 2.86 0.92; O -2.29 -1.07 2.05; O -1.03 2.24 -2.23; O -2.22 -0.13 -2.58; O 2.94 -1.75 0.35; O 1.11 1.12 -3.08; O 2.77 -0.61 -2.01"}, "cell 2": {"from_its_crystal_eV": 2.51, "film's_bonds_changed": {"broken": {"Si–O": 1}}, "neighbours_Å": "O 1.83, Si 2.51", "guest's_Bader_charge_e": 0.87, "cell's_moment_μB": 0, "highest_filled_level": {"over_the_film's_valence_edge_eV": 2.79, "share_on_the_guest": 0.41}, "lowest_empty_level": {"over_the_film's_valence_edge_eV": 5.32, "share_on_the_guest": 0.55}, "atoms_within_3.6_Å_of_the_guest_xyz": "O -0.80 -0.43 -1.59; Si -1.50 1.99 -0.30; O 2.07 0.24 -1.41; O -1.01 -2.21 1.80; Si -1.00 -1.81 -2.34; O 1.26 0.00 2.94; O -2.91 1.37 -0.84; Si 2.26 1.84 -1.69; O 2.08 2.64 -0.30; O -1.96 2.65 1.15; O -3.14 -1.55 0.42; O -1.03 3.15 -1.39; O 0.37 -2.65 -2.41"}, "cell 3": {"from_its_crystal_eV": 2.68, "film's_bonds_changed": {"broken": {"Si–O": 1}}, "neighbours_Å": "O 1.80, Si 2.50", "guest's_Bader_charge_e": 0.91, "cell's_moment_μB": 0, "highest_filled_level": {"over_the_film's_valence_edge_eV": 2.28, "share_on_the_guest": 0.43}, "lowest_empty_level": {"over_the_film's_valence_edge_eV": 4.44, "share_on_the_guest": 0.68}, "atoms_within_3.6_Å_of_the_guest_xyz": "O -0.46 0.90 -1.49; Si -2.36 -0.50 0.67; Si -1.63 1.86 -2.02; O -3.06 -1.12 -0.68; O -2.32 -1.75 1.74; O 3.12 1.05 1.31; O 0.19 -2.82 -2.16; O 2.21 -2.74 -0.60"}, "cell 4": {"from_its_crystal_eV": 2.58, "film's_bonds_changed": {"broken": {"Si–O": 1}}, "neighbours_Å": "O 1.83, O 2.38, Si 2.50", "guest's_Bader_charge_e": 0.87, "cell's_moment_μB": 0, "highest_filled_level": {"over_the_film's_valence_edge_eV": 2.69, "share_on_the_guest": 0.44}, "lowest_empty_level": {"over_the_film's_valence_edge_eV": 5.5, "share_on_the_guest": 0.56}, "atoms_within_3.6_Å_of_the_guest_xyz": "O -0.79 -1.64 0.16; O 1.53 -0.62 1.72; Si 1.24 -1.01 -1.92; Si -0.98 -2.72 1.31; O 0.38 -2.30 -2.44; O 1.20 0.07 -3.18; O -0.45 -2.04 2.72; Si 0.88 -1.24 3.13; Si 3.10 -0.14 1.64; O 3.58 -0.09 0.11"}}}, "+1": {"mean_from_its_crystal_eV": {"r²SCAN": 2.92, "r²SCAN+rVV10": 2.74, "PBEsol": 2.88}, "mean_from_the_free_atom_eV": {"r²SCAN": -0.96, "r²SCAN+rVV10": -1.32, "PBEsol": -1.27, "HSE06": -1.04, "DD-PBE0": -1.33}, "r²SCAN_lowest_sites": {"cell 1": {"from_its_crystal_eV": 2.97, "the_same_in_VASP_6.6.1_eV": 3.0, "charge_correction_in_that_eV": 0.41, "film's_bonds_changed": "none", "neighbours_Å": "O 2.14, O 2.21", "guest's_Bader_charge_e": 0.8, "cell's_moment_μB": 1.0, "guest's_Hirshfeld_moment_μB": 0.74, "highest_filled_level": {"over_the_film's_valence_edge_eV": 2.33, "share_on_the_guest": 0.73}, "lowest_empty_level": {"over_the_film's_valence_edge_eV": 4.35, "share_on_the_guest": 0.68}, "atoms_within_3.6_Å_of_the_guest_xyz": "O 1.44 0.26 1.57; O -0.55 2.13 0.26; O 1.40 2.44 -1.43; O -0.56 -0.68 3.11; O -1.67 1.12 -2.54; Si 1.01 -0.39 3.06; O -3.00 -0.77 -1.13; Si 0.53 3.25 -0.36; Si -2.17 2.46 0.66; Si 3.08 0.76 1.39; O -3.07 1.63 -0.37; O 0.62 0.36 -3.48; Si -3.03 0.73 -1.72; O 0.41 -3.54 -0.18"}, "cell 2": {"from_its_crystal_eV": 2.87, "charge_correction_in_that_eV": 0.42, "film's_bonds_changed": "none", "neighbours_Å": "O 2.14, O 2.24", "guest's_Bader_charge_e": 0.78, "cell's_moment_μB": 1.0, "guest's_Hirshfeld_moment_μB": 0.81, "highest_filled_level": {"over_the_film's_valence_edge_eV": 2.16, "share_on_the_guest": 0.79}, "lowest_empty_level": {"over_the_film's_valence_edge_eV": 4.23, "share_on_the_guest": 0.74}, "atoms_within_3.6_Å_of_the_guest_xyz": "O -1.31 -1.33 1.05; O 1.43 -0.12 1.73; O -1.97 -0.54 -2.12; Si 3.00 -0.41 1.20; O -0.71 0.02 3.18; O 3.20 0.67 0.03; Si -1.95 -0.75 2.51; O 2.07 0.84 -2.44; Si -2.06 -2.64 0.26; Si 0.90 0.14 3.29; O -0.35 1.34 -3.25"}, "cell 3": {"from_its_crystal_eV": 2.9, "charge_correction_in_that_eV": 0.4, "film's_bonds_changed": "none", "neighbours_Å": "O 2.14, O 2.16", "guest's_Bader_charge_e": 0.79, "cell's_moment_μB": 1.0, "guest's_Hirshfeld_moment_μB": 0.78, "highest_filled_level": {"over_the_film's_valence_edge_eV": 2.13, "share_on_the_guest": 0.77}, "lowest_empty_level": {"over_the_film's_valence_edge_eV": 4.18, "share_on_the_guest": 0.72}, "atoms_within_3.6_Å_of_the_guest_xyz": "O -1.71 -0.52 1.18; O 1.15 -0.94 1.56; Si 1.20 0.04 2.92; Si -3.12 -0.75 0.28; O -3.11 0.50 -0.72; Si 1.86 -2.42 1.19; O -0.36 0.29 3.25; O -2.13 2.46 0.79; Si -1.85 -0.10 2.80; O 0.72 -3.36 0.58; O 2.89 -2.02 0.03; O 2.02 1.38 2.60"}, "cell 4": {"from_its_crystal_eV": 2.93, "charge_correction_in_that_eV": 0.4, "film's_bonds_changed": "none", "neighbours_Å": "O 2.18, O 2.26", "guest's_Bader_charge_e": 0.79, "cell's_moment_μB": 1.0, "guest's_Hirshfeld_moment_μB": 0.79, "highest_filled_level": {"over_the_film's_valence_edge_eV": 2.45, "share_on_the_guest": 0.77}, "lowest_empty_level": {"over_the_film's_valence_edge_eV": 4.5, "share_on_the_guest": 0.71}, "atoms_within_3.6_Å_of_the_guest_xyz": "O 1.79 0.55 1.11; O 0.17 1.92 -1.18; O 0.88 -1.60 2.20; O -0.73 -3.00 0.59; O -2.49 1.57 -1.27; Si 2.11 -0.54 2.38; Si -1.30 2.64 -1.50; Si 2.76 1.77 0.50; O -3.31 -0.54 -0.06; O 2.69 1.81 -1.10; Si 1.54 2.22 -2.13"}}}, "+2": {"mean_from_its_crystal_eV": {"r²SCAN": 3.87, "r²SCAN+rVV10": 3.65, "PBEsol": 3.57}, "mean_from_the_free_atom_eV": {"r²SCAN": -0.01, "r²SCAN+rVV10": -0.41, "PBEsol": -0.58, "HSE06": -0.44, "DD-PBE0": -0.94}, "r²SCAN_lowest_sites": {"cell 1": {"from_its_crystal_eV": 3.92, "the_same_in_VASP_6.6.1_eV": 3.99, "charge_correction_in_that_eV": 1.62, "film's_bonds_changed": "none", "neighbours_Å": "O 2.00, O 2.07, O 2.08", "guest's_Bader_charge_e": 1.45, "cell's_moment_μB": 0, "lowest_empty_level": {"over_the_film's_valence_edge_eV": 2.88, "share_on_the_guest": 0.61}, "atoms_within_3.6_Å_of_the_guest_xyz": "O 0.81 -1.82 0.05; O 1.22 -0.24 -1.65; O 1.47 0.88 1.17; Si 1.63 -1.88 -1.45; O -0.78 2.26 1.83; Si 0.82 2.36 1.77; Si 0.33 -3.02 1.20; Si 1.25 0.99 -2.86; O -0.30 1.39 -2.99; O 0.01 -2.25 2.56; Si 3.19 0.94 0.96; O 1.18 3.32 0.53"}, "cell 2": {"from_its_crystal_eV": 3.69, "charge_correction_in_that_eV": 1.48, "film's_bonds_changed": {"broken": {"Si–O": 2}, "made": {"Si–O": 2}}, "neighbours_Å": "O 1.74, O 2.25", "guest's_Bader_charge_e": 1.41, "cell's_moment_μB": 0, "lowest_empty_level": {"over_the_film's_valence_edge_eV": 2.87, "share_on_the_guest": 0.63}, "atoms_within_3.6_Å_of_the_guest_xyz": "O 1.42 0.68 -0.73; O 0.30 1.30 1.81; O 1.74 -1.96 0.89; O -0.51 -1.74 2.24; Si 1.93 0.57 -2.29; Si 0.43 -2.81 1.41; O -1.61 1.62 -2.26; O -0.30 -3.26 0.04; Si -1.11 1.68 2.58; Si 1.44 2.54 1.69; O 1.81 -0.99 -2.67; O -1.00 -2.22 -2.36; O -1.98 0.39 2.75; O 1.10 3.29 0.33; Si -1.99 -1.23 2.66"}, "cell 3": {"from_its_crystal_eV": 4.01, "charge_correction_in_that_eV": 1.62, "film's_bonds_changed": {"broken": {"Si–O": 1}, "made": {"Si–O": 1}}, "neighbours_Å": "O 1.83, O 2.15, O 2.25", "guest's_Bader_charge_e": 1.43, "cell's_moment_μB": 0, "lowest_empty_level": {"over_the_film's_valence_edge_eV": 3.49, "share_on_the_guest": 0.6}, "atoms_within_3.6_Å_of_the_guest_xyz": "O -1.47 0.63 -0.88; O -0.38 -2.07 -0.41; O 1.29 0.00 -1.85; Si -2.51 1.73 -0.33; O 2.07 -2.25 0.58; Si 1.07 -2.98 -0.42; O 0.18 2.46 -2.07; Si 1.52 1.60 -2.38; O -2.57 1.59 1.28; O 3.06 0.99 0.95; Si -1.87 -2.68 -0.95; Si 2.33 -1.26 -2.34"}, "cell 4": {"from_its_crystal_eV": 3.86, "charge_correction_in_that_eV": 1.54, "film's_bonds_changed": {"broken": {"Si–O": 1}, "made": {"Si–O": 1}}, "neighbours_Å": "O 1.73, O 2.40, O 2.43", "guest's_Bader_charge_e": 1.43, "cell's_moment_μB": 0, "lowest_empty_level": {"over_the_film's_valence_edge_eV": 2.93, "share_on_the_guest": 0.66}, "atoms_within_3.6_Å_of_the_guest_xyz": "O 0.45 0.99 -1.34; O 1.67 -1.72 -0.12; O 1.88 0.03 1.54; Si 2.86 -1.05 0.79; O 1.08 2.45 1.92; O -1.29 1.69 2.61; Si 0.91 1.74 -2.73; O -0.30 -3.36 -0.21; O -0.83 -0.81 3.24; Si 2.27 1.44 2.31; Si 1.32 -3.29 -0.28"}}}, "+3": {"mean_from_its_crystal_eV": {"r²SCAN": 8.47, "r²SCAN+rVV10": 8.18, "PBEsol": 7.94}, "mean_from_the_free_atom_eV": {"r²SCAN": 4.59, "r²SCAN+rVV10": 4.12, "PBEsol": 3.79, "HSE06": 4.11, "DD-PBE0": 3.57}, "r²SCAN_lowest_sites": {"cell 1": {"from_its_crystal_eV": 8.25, "the_same_in_VASP_6.6.1_eV": 8.33, "charge_correction_in_that_eV": 2.89, "film's_bonds_changed": "none", "neighbours_Å": "O 2.00, O 2.06, O 2.08", "guest's_Bader_charge_e": 1.46, "cell's_moment_μB": 1.0, "atoms_within_3.6_Å_of_the_guest_xyz": "O 0.81 -1.83 0.06; O 1.24 -0.24 -1.63; O 1.48 0.87 1.17; Si 1.64 -1.88 -1.43; O -0.76 2.24 1.83; Si 0.84 2.35 1.78; Si 1.28 0.99 -2.82; Si 0.34 -3.01 1.22; O -0.27 1.40 -2.95; O 0.02 -2.24 2.59; Si 3.19 0.93 0.96; O 1.19 3.32 0.55"}, "cell 2": {"from_its_crystal_eV": 8.43, "charge_correction_in_that_eV": 3.33, "film's_bonds_changed": {"broken": {"Si–O": 2}, "made": {"Si–O": 2}}, "neighbours_Å": "O 1.72, O 1.98, O 1.99, O 2.45", "guest's_Bader_charge_e": 1.87, "cell's_moment_μB": 1.0, "guest's_Hirshfeld_moment_μB": 0.48, "lowest_empty_level": {"over_the_film's_valence_edge_eV": -1.3, "share_on_the_guest": 0.46}, "atoms_within_3.6_Å_of_the_guest_xyz": "O 1.04 0.83 -1.09; O 1.13 -1.55 0.49; O -0.11 1.42 1.39; O -1.07 -1.44 1.67; Si -0.17 -2.62 0.96; Si 1.39 0.74 -2.72; O -0.78 -3.05 -0.45; Si 1.01 2.76 1.25; Si -1.58 1.91 2.12; O 3.29 -0.07 0.31; Si 2.90 -1.59 0.53; O -2.50 0.65 2.22; O 1.28 -0.82 -3.10; O 0.62 3.42 -0.13; O 2.43 2.11 1.41; Si -2.60 -0.96 2.16"}, "cell 3": {"from_its_crystal_eV": 8.92, "charge_correction_in_that_eV": 3.63, "film's_bonds_changed": {"broken": {"Si–O": 1}, "made": {"Si–O": 1}}, "neighbours_Å": "O 1.76, O 1.90, O 1.90", "guest's_Bader_charge_e": 1.91, "cell's_moment_μB": 1.0, "guest's_Hirshfeld_moment_μB": 0.54, "lowest_empty_level": {"over_the_film's_valence_edge_eV": -1.6, "share_on_the_guest": 0.51}, "atoms_within_3.6_Å_of_the_guest_xyz": "O -1.47 0.78 -0.55; O 1.23 0.14 -1.43; O -0.37 -1.86 -0.09; O 2.00 -2.02 1.01; Si 1.10 -2.84 0.00; Si 1.53 1.81 -2.01; O 0.18 2.63 -1.68; Si -2.51 1.91 0.08; Si -1.93 -2.54 -0.58; Si 2.38 -1.17 -1.96; O 1.73 -2.56 -1.44; O -2.50 1.71 1.67; O 3.01 1.11 1.32"}, "cell 4": {"from_its_crystal_eV": 8.28, "charge_correction_in_that_eV": 3.16, "film's_bonds_changed": {"broken": {"Si–O": 2}, "made": {"Si–O": 2}}, "neighbours_Å": "O 1.74, O 2.02, O 2.05, O 2.23", "guest's_Bader_charge_e": 1.87, "cell's_moment_μB": 1.0, "guest's_Hirshfeld_moment_μB": 0.46, "lowest_empty_level": {"over_the_film's_valence_edge_eV": -1.08, "share_on_the_guest": 0.44}, "atoms_within_3.6_Å_of_the_guest_xyz": "O 0.46 1.65 0.28; O 1.84 -0.85 0.08; O 0.14 -0.84 1.86; O 0.76 -0.40 -2.06; O -2.49 -1.15 -0.37; Si 1.70 -1.51 1.68; Si 2.21 -1.03 -1.59; Si 0.09 2.54 1.65; Si -0.53 0.11 3.17; O 0.22 1.51 2.90; O -0.88 -3.11 -0.90; Si -2.02 -2.19 -1.57; Si -0.34 -0.31 -3.34; O -1.47 -1.33 -2.84; O -0.78 1.24 -3.19; O -2.08 0.34 2.89"}}}}, "doubts": ["Some of these results are doubtful; see the notes after them."], "notes_on_the_results": {"doubts": ["No lower charge than the stablest was tried.", "At charge +3 in cell 1, in r²SCAN, r²SCAN+rVV10, PBEsol, HSE06 and DD-PBE0, a hole lies in the film, or in a new bond between its anions.", "At charge +3 in cell 1, the program questions the state or energy in HSE06 (gap_may_close).", "At charge +3, the cells' sites rank quite differently in HSE06 and DD-PBE0 than in r²SCAN, so the mean there is probably too high, and its levels unsure."]}, "run_times": ["relaxations with a learned potential, and not DFT, 32 runs (109 atoms): 3 to 29 s each on one shared H100.", "relaxations at each charge, in r²SCAN at the searches' cutoff, in our DFT code, 4 runs (109 atoms): 1,790 to 2,765 s each on 8 vCPUs (AMD EPYC).", "single points in r²SCAN, then r²SCAN+rVV10, then PBEsol, with the search for lower states, in our DFT code, 20 runs (108 to 109 atoms): 39 to 949 s each on 8 vCPUs (AMD EPYC, Intel Xeon).", "single points in HSE06, then DD-PBE0, with the search for lower states, in our DFT code, 15 runs (108 to 109 atoms): 13 to 53 s each on one H200.", "relaxations of the film with the guest taken out, in r²SCAN at the searches' cutoff, in our DFT code, 4 runs (108 atoms): 128 to 606 s each on 4 vCPUs (AMD EPYC, Intel Xeon).", "single points in r²SCAN, with the search for lower states, in our DFT code, 2 runs (108 atoms): 85 to 392 s each on 8 vCPUs (Intel Xeon).", "single points in HSE06, then DD-PBE0, with the search for lower states, in our DFT code, 4 runs (109 atoms): 254 to 1,131 s each on 16 vCPUs (Intel Xeon, Intel Xeon 6975P-C).", "single points in HSE06, then DD-PBE0, with the search for lower states, in our DFT code (109 atoms): 32 s on one H100.", "relaxations at each charge, in r²SCAN at the searches' cutoff, in our DFT code, 4 runs (109 atoms): 96 to 206 s each on 4 vCPUs (AMD EPYC 9755).", "the free atom in r²SCAN, in our DFT code (1 atoms): 193 s on 8 vCPUs (AMD EPYC).", "the free atom in r²SCAN+rVV10, in our DFT code (1 atoms): 156 s on 8 vCPUs (AMD EPYC).", "the free atom in PBEsol, in our DFT code (1 atoms): 48 s on 8 vCPUs (AMD EPYC).", "the free atom in HSE06, in our DFT code (1 atoms): 116 s on 8 vCPUs (AMD EPYC).", "the free atom in DD-PBE0, in our DFT code (1 atoms): 111 s on 8 vCPUs (AMD EPYC).", "the guest's own crystal, relaxed in r²SCAN, in our DFT code (2 atoms): 9 s on 8 vCPUs (AMD EPYC).", "the guest's own crystal, relaxed in r²SCAN+rVV10, in our DFT code (2 atoms): 16 s on 8 vCPUs (AMD EPYC).", "the guest's own crystal, relaxed in PBEsol, in our DFT code (2 atoms): 8 s on 8 vCPUs (AMD EPYC)."]}